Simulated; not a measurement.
{"formula": "FePSe", "space_group": "P2_1/c", "property": "surface energy and band edges", "of": {"face": "(0 1 0)", "termination": "PSe, with Fe at 0.70 Å beneath it as cut"}, "method": {"name": "r²SCAN on a slab, with HSE06 for the band edges that are marked so", "program": "dft", "known_error": "In our tests on ten faces, ionisation energies were on average 0.4 eV off in HSE06 and 0.8 in r²SCAN, and up to 1.1 and 1.7 too low (MgO), and seven faces' affinities 0.3 and 0.4 eV off on average, and up to 0.9 and 1.2; the surface energy is untested."}, "notes": ["The slab has no spin, so any moment that Fe would take up at the face is left out.", "The band edges given are the crystal's own.", "The surface stress is rough: in our test on one face of a metal, it went from 0.8 to 1.9 N/m with the mesh and the thickness.", "The cut breaks 6.6 Fe–P (2.29 Å) and 6.6 Fe–Se (2.32 Å) bonds per nm², for the two new faces together.", "The slab is bare and stoichiometric. A learned potential (PET-OMat) chose its cut and starting positions, from which r²SCAN relaxed it, with its middle held. A reconstruction may have been missed."], "caution": "Some of these results are doubtful; see the notes after them.", "structure": {"cell": {"a": 5.71, "b": 5.684, "c": 5.768, "beta": 112.29}, "sites": [["Fe", "4e", 0.2356, 0.0077, 0.2131], ["P", "4e", 0.3578, 0.1329, 0.6202], ["Se", "4e", 0.1619, 0.6273, 0.3163]], "relaxed_in": "r²SCAN", "starting_structure": "a calculated one from the Materials Project", "slab": {"atoms": 36, "thickness_A": 17.1, "surface_cell": {"a": 5.71, "b": 5.77, "gamma": 112.3}}}, "values": {"surface_energy_J_per_m2": 1.21, "ionisation_energy_eV": 5.02, "electron_affinity_eV": 4.74, "ionisation_energy_hse06_eV": 5.57, "electron_affinity_hse06_eV": 4.62, "work_function_eV": 4.71, "gap_at_face_eV": 0.0, "tensile_surface_stress_averaged_over_directions_N_per_m": -0.4, "outer_atoms_move_out_from_slab_middle_A": {"Se": 0.1, "P": -0.13}}, "ground_state": {"method": "r²SCAN", "program": "dft", "energy_above_hull_meV_per_atom": 124, "magnetic_order": "none"}, "notes_on_the_results": {"notes": ["The face has states of its own at the Fermi level. Moments or a larger reconstruction could open a gap and lower the energy.", "The band edges in HSE06 rest on its gap for the crystal, of 0.95 eV. If this gap lies between the filled and the empty d levels of Fe, HSE06 may overstate it, since in pyrite it sets such levels over 1 eV farther apart than GW does (Zhang and Jiang, 2021, Front. Chem. 9, 747972).", "HSE06 was run on a mesh that is coarse for a slab with no gap, so its band edges are less sure.", "The remaining notes are on the crystal's structure and ground state.", "Another structure of this formula, one from OQMD in space group P2_1/c too but with its atoms arranged differently, lies 121 meV per atom below the crystal.", "In the search of magnetic orders, one start lost its moments as it relaxed, and ended about 121 meV per atom below the ground state that is given, in another structure. So the crystal has a lower form.", "In r²SCAN, a gap as narrow as this crystal's is often half the real one, or less."]}, "run_times": {"this_property": ["The learned potential PET-OMat, first guess at the structure, which DFT may not use (12 atoms): 8 s on 4 vCPUs (Intel Xeon).", "The learned potential PET-OMat, screening and relaxations of candidate slabs, 3 runs (at most 128 atoms): from 30 s (1 face) to 4.6 min (14 faces) on 16 vCPUs (AMD EPYC), summing to 6.0 min.", "r²SCAN relaxation in a fixed cell, 9 runs (cell with vacuum): from 17 s (24 atoms, 16 k-points, 6 steps) to 78 s (36 atoms, 49 k-points, 7 steps) on 16 vCPUs (AMD EPYC), summing to 5.5 min.", "r²SCAN single point, 10 runs: from 12 s (24 atoms, 16 k-points, cell with vacuum) to 78 s (36 atoms, 100 k-points, cell with vacuum) on 16 vCPUs (AMD EPYC), summing to 6.3 min.", "r²SCAN single point, 2 runs (24 atoms, 16 k-points, cell with vacuum): 22 to 27 s each on 4 vCPUs (AMD EPYC).", "HSE06 single point with band energies (12 atoms, 96 k-points, bands at 3 k-points): 29 s on 16 vCPUs (AMD EPYC).", "HSE06 single point (12 atoms, 96 k-points): 51 s on 16 vCPUs (AMD EPYC).", "r²SCAN single point with band energies, 2 runs (12 atoms, bands at 1 k-point): 10 s (96 k-points) and 13 s (5×5×5 k-mesh) on 4 vCPUs (AMD EPYC).", "HSE06 single point, 3 runs (24 atoms, 16 k-points, cell with vacuum): 82 to 97 s each on 16 vCPUs (AMD EPYC), summing to 4.5 min.", "Together these used 6.4 vCPU-hours.", "These runs were for 3 cuts of its faces together."]}}